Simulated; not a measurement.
{"formula": "Y4Mg3Ga", "space_group": "P4/mmm", "property": "magnetic ground state among collinear orders", "method": {"name": "r²SCAN", "program": "dft", "known_error": "On metals with no moment on V to Ni or in an f shell in our tests, it told rightly whether a magnet has a net moment or is an antiferromagnet in 4 of 7, gave moments to 7 of 18 that have no magnetic order, and made weak magnets' moments several times too large. Its competing phases and elements may have used any of our builds. Put on one zero, their energies agreed within 0.13 meV per atom in nine of ten, but about one magnetic run in fifty ended in another state."}, "notes": ["The moments are spins alone, and a site's is that within a sphere whose radius is about 0.4 of its atom's shortest bond.", "A label such as Y1 counts that element's sites, in the structure's order.", "The polarisation is averaged over about 0.1 eV."], "caution": "Some of these results are doubtful; see the notes after them.", "structure": {"cell": {"a": 3.712, "c": 15.275}, "sites": [["Y", "2g", 0, 0, 0.1314], ["Y", "2g", 0, 0, 0.3887], ["Mg", "1c", 0.5, 0.5, 0], ["Mg", "2h", 0.5, 0.5, 0.2576], ["Ga", "1d", 0.5, 0.5, 0.5]], "relaxed_in": "r²SCAN", "starting_structure": "a calculated one from the Alexandria database"}, "values": {"magnetic_order": "ferromagnetic", "kind_of_order_is_decided_in_this_method": false, "net_moment_μB_per_formula_unit": 0.8, "magnetisation_T": 0.044, "site_moments_μB": {"Y1": 0.14, "Mg1": 0.03}, "spin_polarisation_at_fermi_level_percent": 13, "list_of_orders": [{"order": "parallel spins", "energy_meV_per_magnetic_atom": 0}, {"order": "no moments", "energy_meV_per_magnetic_atom": 10.6}]}, "ground_state": {"method": "r²SCAN", "program": "dft", "energy_above_hull_meV_per_atom": 30}, "notes_on_the_results": {"notes": ["By their coarse meshes of k-points, the list's energies can be several meV off.", "The magnetic order is undecided, since a rougher run with opposed spins, which are slight within the atomic spheres, ended near or below parallel spins and wasn't followed up. The values are for the lowest of the other states. DFT often gives a metal weak moments that the real one lacks, so this one's may not be real.", "No state is clearly lower than this one, of those found from seven collinear starts. The list's distances and energies, per magnetic atom, are from rougher runs with fewer k-points, on the structure relaxed from parallel spins. With the two compared states relaxed and with the full k-points, the best other state lies 10.5 meV per magnetic atom higher. One rougher run, whose opposed spins are slight within the atomic spheres, ended 0.4 meV per magnetic atom below parallel spins, and isn't counted among the other states. So parallel spins may lead by less or not at all. The atoms that count as magnetic here are half of the Y."]}}